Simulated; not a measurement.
{"formula": "Sr4Te3S", "space_group": "P2/c", "property": "pair of antisites", "of": {"defect": "Sr and Te on each other's sites", "ends_as": "another defect, in which an exchanged atom lies far from the site that it was given", "charge": 0}, "method": {"name": "r²SCAN+rVV10 supercell, relaxed in a fixed cell", "program": "dft", "known_error": "It wasn't checked against measurement; in our tests larger cells changed it by up to 0.52 eV, and may change it by more where the two atoms aren't neighbours or leave their sites."}, "notes": ["Two nearby atoms of unlike elements, from among Sr and Te, were exchanged in a supercell of 64 atoms that repeats every 13.0 Å, and all atoms were relaxed in the fixed cell.", "Only the neutral defect was calculated, though in a crystal with a gap a charged one may cost less.", "An element's sites are numbered in the order in which the structure lists them.", "The values leave out spin–orbit coupling.", "The remaining notes are on the crystal's structure and ground state.", "The gap in r²SCAN+rVV10 is typically 20 to 30% too narrow, by our tests.", "With spin–orbit coupling a gap in r²SCAN+rVV10 is usually too narrow, so it needn't be nearer the real one than the gap without."], "structure": {"cell": {"a": 7.985, "b": 9.22, "c": 7.958, "beta": 109.52}, "sites": [["Sr", "4g", 0.2563, 0.1359, 0.0113], ["Sr", "4g", 0.2687, 0.3846, 0.4962], ["Te", "2e", 0, 0.1262, 0.25], ["Te", "2e", 0, 0.6234, 0.25], ["Te", "2f", 0.5, 0.8734, 0.25], ["S", "2f", 0.5, 0.3792, 0.25]], "relaxed_in": "r²SCAN+rVV10", "starting_structure": "a calculated one from the Alexandria database"}, "values": {"energy_to_exchange_two_nearby_atoms_eV": 9.15}, "ground_state": {"method": "r²SCAN+rVV10", "program": "dft", "energy_above_hull_meV_per_atom": 38, "magnetic_order": "none"}, "notes_on_the_results": {"notes": ["The cheapest pair that stays exchanged is Sr2–Te1 (5.81 Å), whose exchange takes 9.15 eV.", "The exchanged Te ends 1.6 Å and the exchanged Sr ends 1.7 Å from the site that it was given, so the energy is that of what the swap turns into, and not of a plain pair of antisites. The distances that shorten by 0.4 Å or more, to under 3.6 Å, are 2 Sr–Te from 4.56 to 3.14 Å, 2 Sr–Te from 4.63 to 3.23 Å, 1 Sr–Te from 4.25 to 3.47 Å, 1 Sr–Te from 4.46 to 3.50 Å and 1 S–Te from 3.11 to 2.67 Å. In all, 3 Sr, 1 Te and 1 S move by 0.6 to 1.7 Å.", "The crystal's gap in r²SCAN+rVV10 is 2.07 eV, and the swap leaves 2.0 electrons in it, about 0.4 eV above the valence band, and 2.0 electrons in it, about 1.3 eV above the valence band. Further filled levels lie up to about 0.2 eV above the valence band.", "A learned potential (PET-OMat) gave DFT its first guesses. It also pushed the atoms around this pair to look for other minima, and the lowest that it reached in that way led DFT to the form that counts. Also relaxed: Sr2–Te1 (5.81 Å) from its first guess, 0.08 eV higher; Sr2–Te1 (5.65 Å) from a pushed guess, 0.09 eV higher; Sr1–Te1 (5.71 Å), 0.32 eV higher; Sr1–Te1 (5.60 Å), 0.32 eV higher; Sr1–Te3 (5.54 Å) from a pushed guess, 0.44 eV higher; Sr2–Te1 (5.65 Å) from its first guess, 0.46 eV higher; Sr2–Te2 (5.60 Å), 0.48 eV higher; Sr1–Te2 (5.53 Å) from its first guess, 0.52 eV higher; Sr2–Te3 (5.48 Å) from its first guess, 0.52 eV higher; Sr1–Te2 (5.53 Å) from a pushed guess, 0.56 eV higher; Sr2–Te3 (5.48 Å) from a pushed guess, 0.57 eV higher; Sr1–Te3 (5.54 Å) from its first guess, 0.72 eV higher; and 1 more. Sr1–Te1 (3.22 Å), Sr2–Te3 (3.26 Å), Sr2–Te2 (3.24 Å), Sr1–Te3 (3.28 Å), Sr1–Te1 (3.39 Å), Sr2–Te2 (3.40 Å), Sr1–Te2 (3.25 Å), Sr2–Te1 (3.36 Å), Sr2–Te2 (5.50 Å), Sr1–Te2 (5.72 Å) and Sr1–Te3 (5.69 Å) don't count, since on relaxing one of the two atoms goes back to its own site, or to another site of its element, or a like atom takes the site that it left. But the exchange of Sr2–Te3 (3.26 Å) then leaves another defect, with an atom of Sr 1.7 Å from the nearest Sr site. That takes only about 5.4 eV, on the relaxation's k-points and with no further check, so the crystal may disorder more easily than its swap suggests."]}, "run_times": {"this_property": ["The learned potential PET-OMat, relaxations of a supercell with an antisite pair, 2 runs (64 atoms): 54 s (8 defect positions) and 2.3 min (12 defect positions) on 16 vCPUs (AMD EPYC).", "r²SCAN+rVV10 relaxation in a fixed cell, 46 runs (64 atoms, 4 k-points): from 39 s (6 steps) to 7.3 min (spin-polarised, 4 steps) on 16 vCPUs, summing to 97 min.", "r²SCAN+rVV10 single point, 57 runs (64 atoms): from 33 s to 5.4 min (both of those: 4 k-points, spin-polarised) on 16 vCPUs, summing to 1.8 h.", "r²SCAN+rVV10 single point, 2 runs (16 atoms): 21 s (16 k-points) and 31 s (36 k-points) on 4 vCPUs (Intel Xeon).", "Together these used 56 vCPU-hours.", "Its runs, timed or not, include those on the perfect crystal."]}}